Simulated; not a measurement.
{"formula": "Ce5CuSn3", "space_group": "P6_3/mcm", "property": "magnetic moments under pressure", "method": {"name": "r²SCAN, from cells of slightly less and more volume with the shape and atoms relaxed, at 0 K", "program": "dft", "known_error": "In our tests of r²SCAN on three strongly magnetic metals, the net moment's fall with pressure was within 12% of the measured one in two of them, but three times too small in YFe₂, and in 29 crystals whose d ln m/d ln V was 1 or more, another meta-GGA found no magnetic order in half, and typically differed by a factor of two in the rest."}, "notes": ["The values leave out spin–orbit coupling.", "The remaining notes are on the crystal's structure and ground state.", "r²SCAN leaves the 4f electron of trivalent Ce at the Fermi level, which can make an insulator a metal. A partly filled 4f shell has several states in r²SCAN, and a calculation can end in one that is up to 0.1 eV per atom above the lowest.", "r²SCAN can give a metal moments that are too large, or that the real one lacks, and can choose the wrong order."], "caution": "Some of these results are doubtful; see the notes after them.", "structure": {"cell": {"a": 9.583, "c": 6.6}, "sites": [["Ce", "4d", "1/3", "2/3", 0], ["Ce", "6g", 0.2698, 0, 0.25], ["Cu", "2b", 0, 0, 0], ["Sn", "6g", 0.622, 0, 0.25]], "relaxed_in": "r²SCAN", "starting_structure": "a calculated one from the Materials Project"}, "values": {"log_moment_slope_with_log_volume": null, "hydrostatic_bulk_modulus_GPa": null}, "ground_state": {"method": "r²SCAN", "program": "dft", "energy_above_hull_meV_per_atom": 48, "magnetic_order": "ferromagnetic"}, "notes_on_the_results": {"notes": ["Under pressure the cell has a strain that costs next to nothing, so no slope is given.", "Its elastic constants didn't settle whether the structure is mechanically stable, and these results are for it with its symmetry kept."]}, "run_times": {"this_property": ["r²SCAN relaxation in a fixed cell, 3 runs (18 atoms, 216 k-points, spin-polarised): from 5.3 min (2 steps) to 6.5 min (4 steps) on 16 vCPUs (AMD EPYC), summing to 18 min."]}}